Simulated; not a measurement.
{"fragment": "Al(C2H5)", "formula": "AlC2H5", "face": "RuAl(110)", "about": "Part of a network of reactions for the thermal atomic layer deposition of RuAl on itself. The slab was cut from the crystal at rev-vdW-DF2's lattice (a = 2.993 Å), and is 6.3 Å thick, with its lowest 50% of atoms held and Al and Ru outermost. In rev-vdW-DF2 its surface energy is 42% above that of the lowest face that was tried, (100), at chemical potentials midway between those of the film's equilibria with its two neighbouring solids. In rev-vdW-DF2's tests of this slab with Cl, CO and an adatom, a finer k-mesh than the energies' moved an energy of adsorption by up to 0.007 eV (0.4%), a wider cell (where the site was the same) by 0.01 eV (0.6%), and more held layers by 0.05 eV (2.7%), where the percentages are of those energies' mean size. The clean slab has no moment in rev-vdW-DF2, but r²SCAN+rVV10 has a magnetic state that is 1 meV an atom lower, which isn't used.", "method": "Plane-wave PAW DFT. rev-vdW-DF2 made the structures and vibrations, from starts that learned potentials proposed, and r²SCAN+rVV10, optB88-vdW and RPBE are single points on those structures. optB88-vdW is close kin to rev-vdW-DF2, so their agreement shows little, and RPBE has no dispersion, so it binds large fragments too weakly. A star marks what is adsorbed. Each fragment is alone in its cell on a clean face, where a film that grows is crowded and rough. Energies are electronic, with no zero-point energy unless they say so. The slab is Al32Ru32, with its lowest 32 atoms held, in a cell of 1.01 nm² by 25 Å, with a dipole correction. Its k-mesh is 2×2 shifted for structures and 3×3 for energies, which are extrapolated from a Gaussian smearing of 0.2 eV. Each energy had a search for lower electronic states. rev-vdW-DF2's also tested for a magnet, and the other methods have spin only where it found one. Free molecules and solids were relaxed in rev-vdW-DF2 too, in cells and meshes of their own, and each method has one cutoff for them and the slab. Atoms count as bonded within 1.22 times the sum of their covalent radii plus 0.1 Å, and hollows of different stacking aren't told apart. Wavenumbers are with the slab held still, so by the reduced mass the stretch of a bond to one of its atoms is too low, by up to about half where that atom is much the lighter.", "search": "The learned potential PET-MAD relaxed 112 starts, which were made by docking it at random sites. It then tried 64 changes to the lowest. Another learned potential relaxed 144 more starts. DFT relaxed 5 of the proposed structures.", "known_errors": ["Against 9 binding energies of H, O and small molecules on Ru, Rh and Ir, derived from measurements, the mean absolute error was 0.33 eV (29% of the mean size) in rev-vdW-DF2, 0.49 (43%) in r²SCAN+rVV10, 0.33 (29%) in optB88-vdW and 0.29 (25%) in RPBE. In rev-vdW-DF2, all of them were too strong. RPBE's error is mostly that of NH₃ and two alkanes, which it binds too weakly or not at all. In rev-vdW-DF2, 7 differences between them of over 0.2 eV (0.61 on average) were 25% off, and 100% had the right sign. So rev-vdW-DF2 missed our pass mark (0.2 eV and 25%, with differences under 50% off and 85% right in sign). Trends between faces are barely tested. No measured case had a halogen, a precursor or a large ligand, or was on Mo or a compound.", "In all 26 whole reactions that were checked against tabulated enthalpies (of metal halides, carbonyls and RuO₄), all four methods put the way from the gaseous precursor to the film too far uphill, by a mean 1.6 to 1.9 eV a molecule (47% to 57% of the mean size). Their spread doesn't show this error, and how it's shared among the steps is unknown.", "A random 75 early fragments were searched again, about three times as hard and from another seed. In rev-vdW-DF2 that found a state over 0.1 eV lower (3% of a mean formation energy) in 6 of them, by at most 0.8 eV. The larger ones among them had had about 50 to 65 starts on PET-MAD, where later ones have 112."], "first_starts_that_became_something_else_on_PET-MAD": {"Al* + C2H5*": 1}, "formation_energy_eV": {"reaction": "Al(solid) + 2 CH4(g) → Al(C2H5)* + 1.5 H2(g)", "rev-vdW-DF2": -0.21, "r²SCAN+rVV10": -0.18, "optB88-vdW": -0.31, "RPBE": 0.35, "range": "0.66 eV, 251% of their mean size (0.13 eV without RPBE)", "signs": "differ, but only by RPBE's"}, "in_rev-vdW-DF2": {"bonded": "Al to 2 Al and 2 Ru", "bonds_to_the_slab_Å": {"Al1–Ru(s)": [2.46, 2.46], "Al1–Al(s)": [2.83, 2.85]}, "own_bonds_Å": {"Al1–C2": 1.98, "C2–H3": 1.1, "C2–H4": 1.1, "C2–C5": 1.54, "C5–H6": 1.1, "C5–H7": 1.1, "C5–H8": 1.1}, "bader_charge_e": 1.05, "bader_charges_e": {"Al1": 1.71, "C2": -0.66, "H3": -0.0, "H4": -0.0, "C5": 0.03, "H6": -0.0, "H7": -0.01, "H8": -0.01}, "work_function_eV": {"clean": 4.91, "with_it": 4.63}, "d_band_centre_of_the_bonded_atoms_when_clean_eV": -0.83, "largest_move_of_a_slab_atom_Å": 0.09, "wavenumbers_cm-1": "15i 37 70 111 170 214 214 277 586 598 890 923 966 1141 1205 1363 1391 1443 1452 2921 2929 2968 2978 2989", "structure_Å": "Al1 0.00 0.00 1.90; C2 0.25 -0.13 3.85; H3 -0.65 -0.60 4.29; H4 0.32 0.89 4.27; C5 1.51 -0.95 4.19; H6 1.65 -1.03 5.28; H7 1.44 -1.98 3.80; H8 2.42 -0.50 3.77; Al(s) 1.68 -1.20 -0.04; Al(s) -1.73 1.22 -0.02; Ru(s) 0.89 1.30 0.01; Ru(s) -0.94 -1.28 0.01"}, "run_times": ["a search for a fragment's poses with the learned potential PET-MAD (72 atoms): 262 s on 16 vCPUs (AMD EPYC).", "relaxations with a learned potential, and not DFT (72 atoms): 26 s on one shared H100.", "rev-vdW-DF2 relaxation of a slab, 6 runs (64 to 72 atoms): 22 to 671 s each on 16 vCPUs (AMD EPYC, Intel Xeon).", "rev-vdW-DF2 single point on a slab, with a search for lower electronic states, 3 runs (64 to 72 atoms): 15 to 615 s each on 16 vCPUs (AMD EPYC, Intel Xeon).", "r²SCAN+rVV10 single point on a slab, with a search for lower electronic states, 2 runs (64 to 72 atoms): 202 to 280 s each on 16 vCPUs (Intel Xeon).", "optB88-vdW single point on a slab, with a search for lower electronic states, 2 runs (64 to 72 atoms): 29 to 77 s each on 16 vCPUs (AMD EPYC, Intel Xeon).", "RPBE single point on a slab, with a search for lower electronic states, 2 runs (64 to 72 atoms): 24 to 43 s each on 16 vCPUs (AMD EPYC, Intel Xeon).", "rev-vdW-DF2 force constants of an adsorbate by finite differences in the DFT code, 2 runs (72 atoms): 196 to 485 s each on 16 vCPUs (AMD EPYC, Intel Xeon)."]}